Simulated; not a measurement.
{"formula": "Mg5Au2Ga5", "space_group": "C2/m", "property": "orbital make-up of the electronic states", "method": {"name": "r²SCAN, with Löwdin's projections of the states", "program": "our DFT code", "known_error": "In our tests on 61 crystals, our DFT code and VASP agreed within 0.05 eV on a centre and 1 point on a share nine times in ten, but another choice of orbitals often changes a share by 10 to 60% of itself, and typically moves a centre by 0.1 eV, or by 0.3 for an early metal's d and 0.7 for a metal's p."}, "notes": ["Our DFT code projects the states on free atoms' orbitals, made orthogonal by Löwdin's method, and our own script averages over energy, so counts and shares are approximate.", "A shell's centre is the mean energy of the middle 80% of its filled states, over all its element's atoms, and its marks are the means around their 10% and 90% points. Its count includes its share of the bonds, so a formally empty shell has one too.", "Energies are from the Fermi level, and states are counted down to −12 eV, or −17 for Ga 4s and Ga 4p. A shell may have gaps between its marks, so its centre is a mean and needn't be a level. Weight in a distant band can pull a mark far out, and the centre too.", "Densities of states are of both spins, and are converged to about 5%, except beside narrow peaks and in dips. Those at the Fermi level are averaged over about 0.1 eV, so beside a steep edge they take in its tail.", "The rest of the states lies in shells that aren't named, such as most elements' outer s, or in no orbital, as between the atoms. Most metals' empty p shells aren't projected on, so their neighbours' counts and shares take in part of that weight.", "These states are calculated without spin–orbit coupling, which would split Au 5d."], "values": {"filled_shells": {"Au 5d": {"electrons_per_atom": 9.6, "centre_eV": -5.62, "lower_mark_eV": -6.6, "upper_mark_eV": -4.3}, "Ga 4s": {"electrons_per_atom": 1.4, "centre_eV": -6.53, "lower_mark_eV": -9.5, "upper_mark_eV": -1.9}, "Ga 4p": {"electrons_per_atom": 2.9, "centre_eV": -3.23, "lower_mark_eV": -7.3, "upper_mark_eV": -0.6}}, "states_at_the_fermi_level_per_eV_per_atom": 0.29, "mean_states_per_eV_per_atom_in_ranges_from_the_fermi_level": {"−1.5 to 0 eV": 0.31, "−0.3 to 0 eV": 0.28, "0 to 0.3 eV": 0.3, "0 to 1.5 eV": 0.33}, "shares_at_the_fermi_level_percent": {"Ga 4p": 64, "Ga 4s": 10, "Au 5d": 4, "the rest": 22}, "states_at_the_fermi_level_per_eV_per_atom_of_its_element": {"Au 5d": 0.076, "Ga 4s": 0.066, "Ga 4p": 0.44}}, "structure": {"cell": {"a": 14.187, "b": 4.335, "c": 9.655, "beta": 130.21}, "sites": [["Mg", "2a", 0, 0, 0], ["Mg", "4i", 0.1009, 0, 0.4024], ["Mg", "4i", 0.1847, 0, 0.83], ["Au", "4i", 0.3478, 0, 0.7544], ["Ga", "2d", 0, 0.5, 0.5], ["Ga", "4i", 0.2742, 0, 0.337], ["Ga", "4i", 0.4336, 0, 0.1499]], "relaxed_in": "r²SCAN", "starting_structure": "a calculated one from the Alexandria database"}, "ground_state": {"method": "r²SCAN", "program": "our DFT code", "energy_above_hull_meV_per_atom": 60, "magnetic_order": "none"}, "notes_on_the_results": {"notes": ["Within 1.5 eV of the Fermi level the density of states, per eV and atom and averaged over about 0.1 eV, is highest (0.37) at −1.35 eV. Within 1.5 eV of the Fermi level it is lowest (0.28) at −0.25 eV."]}, "run_times": {"this_property": ["Our DFT code, r²SCAN single point with density of states (12 atoms, 9×9×9 k-mesh, 17×17×17 k-mesh for the density of states): 4.7 min on 16 vCPUs (Intel Xeon)."]}}